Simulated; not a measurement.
{"step": "CH3CH* → CH2CH* + H*", "face": "HfSi(210)", "about": "Part of a network of reactions for the thermal atomic layer deposition of HfSi on itself. The slab was cut from the crystal at rev-vdW-DF2's lattice (a = 6.878, b = 3.778, c = 5.234 Å), and is 6.0 Å thick, with its lowest 42% of atoms held and Si outermost. In rev-vdW-DF2 it had the lowest surface energy of 39 endings of 9 low-index faces that aren't polar, each in its smallest cell, at chemical potentials midway between those of the film's equilibria with its two neighbouring solids. In rev-vdW-DF2's tests of this slab with Cl, CO and an adatom, a finer k-mesh than the energies' moved an energy of adsorption by up to 0.004 eV (0.2%), a wider cell (where the site was the same) by 0.009 eV (0.5%), and more held layers by 0.07 eV (4.1%), where the percentages are of those energies' mean size.", "method": "Plane-wave PAW DFT in our DFT code. rev-vdW-DF2 made the structures and vibrations, from starts that learned potentials proposed, and r²SCAN+rVV10, optB88-vdW and RPBE are single points on those structures. optB88-vdW is close kin to rev-vdW-DF2, so their agreement shows little, and RPBE has no dispersion, so it binds large fragments too weakly. A star marks what is adsorbed. Each fragment is alone in its cell on a clean face, where a film that grows is crowded and rough. Energies are electronic, with no zero-point energy unless they say so. The slab is Hf24Si24, with its lowest 20 atoms held, in a cell of 1.07 nm² by 22.5 Å, with a dipole correction. Its k-mesh is 2×2 shifted for structures and 3×3 for energies, which are extrapolated from a Gaussian smearing of 0.2 eV. Each energy had a search for lower electronic states. rev-vdW-DF2's also tested for a magnet, and the other methods have spin only where it found one. Wavenumbers are with the slab held still, so by the reduced mass the stretch of a bond to one of its atoms is too low, by up to about half where that atom is much the lighter. Reactants and products are each at their lowest found, and apart, from runs that aren't among those timed here. Atoms count as bonded within 1.22 times the sum of their covalent radii plus 0.1 Å, and hollows of different stacking aren't told apart.", "search": "The learned potential PET-MAD began 18 scans and 40 guesses with the bonds half made, and refined the lowest, which it also tried at 24 other places. Another learned potential climbed from 32 copies of the lowest tops. DFT tried 4 of the lowest paths, and a lower one may exist. Moves between sites and conformers are taken to be faster than the step. One calculator jumped between all these structures, which is the likely cause of any warning on its trajectory's energy.", "known_errors": ["Against 15 barriers of small molecules on Ru, Rh, Ir and NiAl, derived from measurements (three are those of functionals that match molecular beams, one of them RPBE), the mean absolute error was 0.41 eV (46% of the mean size) in rev-vdW-DF2, 0.50 (55%) in r²SCAN+rVV10, 0.35 (39%) in optB88-vdW and 0.16 (18%) in RPBE. On average rev-vdW-DF2 put the 7 from the gas 0.56 eV (77%) too low, the 5 splittings on the surface 0.29 eV (31%) too low and the 3 recombinations 0.28 eV (22%) too high. In rev-vdW-DF2, 29 differences between them of over 0.2 eV (0.87 on average) were 58% off, and 86% had the right sign. So rev-vdW-DF2 missed our pass mark (0.2 eV and 25%, with differences under 50% off and 85% right in sign). RPBE met it. Trends between faces are barely tested. No measured case had a halogen, a precursor or a large ligand, or was on Mo or a silicide.", "A random 162 steps were searched again on PET-MAD alone, about three times as hard and from another seed. In rev-vdW-DF2 its top was over 0.1 eV lower (about 14% of a typical barrier) in 24, and that much higher in 11. Only 10 of the lower ones were converged saddles that lead to the products, and those were at most 0.5 eV lower.", "As a test of the program alone, VASP made r²SCAN+rVV10 single points on the same structures for 1099 steps of smaller fragments without spin. Its barriers differed from our DFT code's by a mean 0.004 eV (0.6% of their mean size), and by at most 0.03."], "outcome": "The top is a saddle that was converged on DFT's forces, with a negative curvature along its mode. DFT relaxations from its two sides gave the structures before and after it. Those could stop at 0.05 eV/Å, so either may be a shelf and no true minimum.", "top_above_the_reactants_eV": {"rev-vdW-DF2": 0.79, "r²SCAN+rVV10": 0.86, "optB88-vdW": 0.82, "RPBE": 0.84, "range": "0.07 eV, 8% of their mean size (0.07 eV without RPBE)"}, "reaction_energy_eV": {"rev-vdW-DF2": 0.39, "r²SCAN+rVV10": 0.44, "optB88-vdW": 0.4, "RPBE": 0.48, "range": "0.09 eV, 21% of their mean size (0.05 eV without RPBE)", "signs": "agree"}, "rates": {"about": "By transition-state theory, at kT/h over the highest in free energy of the top and the two sides, with no tunnelling, diffusion or count of equivalent paths. Where two fragments meet, a constant is per site, and is to be multiplied by both coverages. The adsorbate's atoms vibrate harmonically on a rigid slab, with imaginary modes and those under 50 cm⁻¹ raised to that, which understates the entropy of what is loosely bound.", "°C": [200, 300, 400], "forward": {"rev-vdW-DF2_zero_point_change_to_the_top_eV": -0.15, "rev-vdW-DF2_prefactor_over_the_top_at_300_°C_per_s": "5.5e+12", "log10_rate_constant_per_s": {"rev-vdW-DF2": [5.9, 7.2, 8.1], "r²SCAN+rVV10": [5.2, 6.5, 7.5], "optB88-vdW": [5.6, 6.9, 7.8], "RPBE": [5.4, 6.8, 7.7], "range": [0.7, 0.7, 0.6], "range_without_RPBE": [0.7, 0.7, 0.6]}}, "backward": {"rev-vdW-DF2_zero_point_change_to_the_top_eV": 0.0, "rev-vdW-DF2_prefactor_over_the_top_at_300_°C_per_s": "7.4e+12", "log10_rate_constant_per_s": {"rev-vdW-DF2": [8.6, 9.4, 9.9], "r²SCAN+rVV10": [8.4, 9.2, 9.8], "optB88-vdW": [8.4, 9.2, 9.8], "RPBE": [9.1, 9.8, 10.2], "range": [0.7, 0.6, 0.4], "range_without_RPBE": [0.2, 0.2, 0.1]}}}, "in_rev-vdW-DF2": {"apart": {"CH3CH*": "C to 2 Hf and 1 Si; H to 1 Hf (×2); C to 1 Hf", "CH2CH*": "C to 2 Hf and 1 Si; H to 1 Hf; C to 1 Hf", "H*": "H to 2 Hf"}, "along_the_path": {"before": {"eV_against_the_top_on_the_structures_mesh": -0.79, "parting_C3–H6_Å": 1.15, "bonded": "C to 2 Hf and 1 Si; H to 1 Hf (×2); C to 1 Hf"}, "top": {"eV_against_the_top_on_the_structures_mesh": 0.0, "parting_C3–H6_Å": 1.83, "bonded": "C to 2 Hf and 1 Si; H to 1 Hf (×2); C to 1 Hf"}, "after": {"eV_against_the_top_on_the_structures_mesh": -0.21, "parting_C3–H6_Å": 2.49, "bonded": "C to 2 Hf and 1 Si; H to 1 Hf; C to 1 Hf; H to 1 Hf and 1 Si"}}, "at_the_top": {"bonds_to_the_slab_Å": {"C1–Si(s)": [1.9], "C1–Hf(s)": [2.36, 2.49], "H2–Hf(s)": [2.23], "C3–Hf(s)": [2.4], "H6–Hf(s)": [1.92]}, "own_bonds_Å": {"C1–H2": 1.13, "C1–C3": 1.46, "C3–H4": 1.09, "C3–H5": 1.1}, "bader_charge_e": -1.46, "bader_charges_e": {"C1": -1.08, "H2": -0.02, "C3": -0.18, "H4": 0.04, "H5": 0.04, "H6": -0.25}, "work_function_eV": {"clean": 4.4, "with_it": 4.18}, "d_band_centre_of_the_bonded_atoms_when_clean_eV": 1.42, "largest_move_of_a_slab_atom_Å": 0.17, "wavenumbers_cm-1": "871i 167 243 319 431 462 549 680 831 942 1020 1125 1199 1402 1526 2614 3001 3073", "structure_Å": "C1 0.00 0.00 1.04; H2 0.74 -0.81 1.33; C3 -1.18 0.07 1.90; H4 -1.40 1.01 2.40; H5 -1.38 -0.82 2.51; H6 -2.88 0.00 1.23; Hf(s) 1.08 -1.24 -0.83; Hf(s) -1.87 0.07 -0.40; Si(s) 0.47 1.55 0.06"}}, "run_times": ["a search for a fragment's poses with the learned potential PET-MAD (54 atoms): 101 s on 16 vCPUs (AMD EPYC).", "a search for a step's saddles with the learned potential PET-MAD (54 atoms): 578 s on 16 vCPUs (AMD EPYC).", "rev-vdW-DF2 search for a saddle and its ends in our DFT code, with the learned potential PET-MAD choosing the steps, 2 runs (54 atoms): 180 to 514 s each on 16 vCPUs (AMD EPYC).", "rev-vdW-DF2 relaxation of a slab in our DFT code (48 atoms): 69 s on 16 vCPUs (Intel Xeon).", "rev-vdW-DF2 single point on a slab in our DFT code, with a search for lower electronic states, 3 runs (48 to 54 atoms): 25 to 248 s each on 16 vCPUs (Intel Xeon).", "r²SCAN+rVV10 single point on a slab in our DFT code, with a search for lower electronic states, 2 runs (48 to 54 atoms): 90 to 108 s each on 16 vCPUs (AMD EPYC).", "optB88-vdW single point on a slab in our DFT code, with a search for lower electronic states, 2 runs (48 to 54 atoms): 50 to 68 s each on 16 vCPUs (AMD EPYC, Intel Xeon).", "RPBE single point on a slab in our DFT code, with a search for lower electronic states, 2 runs (48 to 54 atoms): 24 to 31 s each on 16 vCPUs (AMD EPYC).", "searches for saddles and their ends with a learned potential, and not DFT (54 atoms): 18 s on one shared H100.", "rev-vdW-DF2 force constants of an adsorbate by finite differences in our DFT code (54 atoms): 503 s on 16 vCPUs (Intel Xeon)."]}